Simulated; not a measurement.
{"material": "amorphous SiO₂/largely crystalline HfO₂ with an oxide layer of 50% Tc and 50% Yb", "family": "dipole layers between amorphous silica and largely crystalline hafnia", "design": {"dopant": "Tc", "codopant": "Yb", "share": 50}, "added_cations_1e14_per_cm2": {"Tc": 3.63, "Yb": 3.63}, "method": "Learned potentials made this structure. NEP89 quenched the two films, and PET-MAD relaxed them, and then, with every mass set to 25 u, melted the middle of the stack at 5000 K, held it at 3200 K for 4.5 ps, cooled it to 1400 K in 9 ps and then to 100 K, and relaxed it. r²SCAN in VASP at 420 eV (PAW, Γ point, dipole correction) then relaxed it for up to 12 steps, towards 0.12 eV/Å. Atoms tagged 0 stayed where the potentials put them, and those tagged 2 moved as one body. A threshold shift is the vacuum step of a blank, which is the same stack with a layer of HfO₂, less this stack's. The learned potential is poor for open 4f shells, so it melted Lu in place of Yb, and only the DFT relaxation tells the two apart. There Yb is trivalent, with its 4f electrons held in the core, so their levels are left out of the gap. In trials with Tc alone, no chain of bonds joined the silica to the hafnia in 8 of 11 cells. The shift of such a cell is that of two separate faces with the oxide between them, and not of a bonded gate stack. Our DFT code has no PAW file of Eu, Gd or Yb with 4f in the core, so VASP calculated these cells. The undoped ones are our DFT code's.", "check_against_measurements": "This method missed its check: for six elements, differences between mean shifts were 0.32 V off, where 0.25 was allowed and predicting no change gives 0.44. That supports a large change's direction, and not its size. The other quantities are unchecked. No measured shift was compared for Tc. No measured shift was compared for Yb.", "limits": "There is no silicon channel, gate metal or fixed charge, and the layer was put at the interface by hand. The potentials have no explicit long-range electrostatics. PET-MAD's energies favour large dipoles more than r²SCAN's do, so it probably exaggerates differences between layers. The slab's free faces can set its gap. The melt's height is fixed by an assumed volume for each oxide, which the added thickness mostly repeats.", "note": "This is one small glass. Its step scatters from glass to glass by 0.6 to 1.2 V, depending on the layer, so only the mean of many is a prediction. A state's shares are of its weight inside VASP's PAW spheres, and another division would give other shares.", "zero_of_the_shifts": "The blank only adds HfO₂ to HfO₂, which should shift nothing, yet its vacuum step lies 0.26 ± 0.05 V from that of the stack with no layer, for an unknown cause. So the zero of these shifts is unsure by about that much, and those from the blank were mostly more negative than the measured ones.", "r2SCAN": {"vacuum_step_hafnia_less_silica_eV": -1.778, "slab_gap_eV": 0.704, "highest_filled_state_shares": {"O": 0.86, "Si": 0.0, "Hf": 0.05, "Yb": 0.08, "Tc": 0.01}, "lowest_empty_state_shares": {"O": 0.33, "Si": 0.0, "Hf": 0.06, "Yb": 0.0, "Tc": 0.61}, "threshold_shift_V": 0.19, "largest_force_left_eV_per_angstrom": 0.894, "dopants": {"Tc": {"effective_coordination_number": 4.24, "oxygen_bond_angstrom": 1.746, "share_of_its_oxygens_on_Si": 0.0, "share_of_its_oxygens_on_Hf": 0.5}, "Yb": {"effective_coordination_number": 5.11, "oxygen_bond_angstrom": 2.17, "share_of_its_oxygens_on_Si": 0.21, "share_of_its_oxygens_on_Hf": 0.58}}, "Si_O_Si_bridges": 46, "oxygens_on_one_Si": 4, "O_O_bonds": 0}, "structure_from_the_learned_potentials": {"cell_angstrom": [10.5, 10.5, 31.0], "elements": "O Si O O Si O O O O O O O Si Si O O Si Si O O Si O O O O O O Si Si O Si Si O Si Si Si O Si O O O Si Si O O O O O Si Si O O Si Si O O O O O O Si O O O O Si O O O O Si O O O O Hf O O Hf O O O O O O O Hf O O O O O O Hf O O O O Hf O O O Hf Hf O O Hf Hf O O O O O O O O Hf O Hf O Hf Hf O Hf O Hf O Hf O Hf Hf O Hf O O Hf O Hf Hf O O Hf O Hf Yb O Tc Yb O O O Yb Tc O O O O Yb O O O O O Tc O O O Tc O O O O", "tags": "1110101000100111000001001001111110110001010111110001001000010100101100101222221122111122212121221122121111222111111212221222212121112121222112111111111111111111111111111111", "positions_angstrom": [[2.795, 5.118, 10.508], [2.17, 6.428, 11.192], [0.629, 0.597, 10.473], [10.174, 3.996, 5.412], [5.373, 2.19, 11.503], [6.128, 1.006, 5.889], [5.389, 1.27, 10.173], [4.032, 7.667, 8.513], [0.287, 7.834, 7.727], [8.171, 8.088, 8.077], [6.962, 9.661, 11.278], [9.475, 1.37, 5.803], [5.433, 10.312, 6.784], [3.457, 3.841, 9.767], [9.764, 8.853, 10.072], [9.155, 0.23, 12.026], [9.619, 8.668, 8.477], [2.504, 10.096, 7.045], [2.319, 4.42, 5.79], [2.261, 8.677, 6.243], [0.765, 8.012, 6.183], [6.984, 7.147, 10.158], [1.303, 0.606, 6.672], [10.314, 9.224, 5.572], [8.228, 7.594, 12.478], [5.412, 8.695, 6.466], [7.575, 3.194, 5.713], [10.474, 4.304, 11.644], [4.107, 8.429, 12.235], [4.8, 3.573, 10.74], [6.994, 8.031, 11.556], [7.734, 0.59, 11.362], [10.139, 4.247, 10.056], [4.936, 7.294, 7.209], [3.407, 0.702, 13.39], [1.598, 1.753, 11.09], [6.409, 2.52, 8.016], [6.594, 1.3, 9.077], [6.242, 6.45, 7.656], [2.524, 2.498, 9.945], [8.523, 5.543, 8.635], [10.349, 9.863, 11.248], [10.264, 0.127, 6.456], [7.996, 1.136, 9.824], [0.879, 2.992, 11.878], [3.043, 7.16, 12.353], [2.319, 0.878, 12.21], [5.575, 7.762, 12.313], [9.132, 2.937, 6.12], [0.816, 5.0, 6.044], [6.099, 10.469, 8.266], [1.927, 7.531, 10.024], [6.217, 2.586, 6.39], [9.75, 4.507, 8.509], [0.757, 5.834, 11.88], [9.269, 3.171, 7.724], [0.504, 5.069, 7.642], [4.152, 6.164, 6.332], [0.719, 6.55, 5.479], [3.89, 9.075, 10.753], [3.755, 4.588, 6.563], [9.724, 9.604, 14.733], [2.544, 9.824, 8.637], [3.454, 4.271, 8.126], [0.486, 8.865, 12.321], [7.463, 6.754, 8.649], [2.85, 1.064, 14.824], [6.936, 1.881, 12.03], [3.888, 0.28, 6.643], [4.923, 3.544, 6.064], [3.082, 8.547, 9.473], [9.679, 10.195, 7.919], [1.557, 7.82, 21.715], [2.893, 2.467, 23.568], [0.168, 2.458, 23.763], [4.298, 7.708, 24.059], [2.926, 0.71, 25.52], [8.177, 0.71, 25.52], [2.808, 6.203, 21.497], [6.196, 1.09, 18.345], [0.161, 5.955, 23.768], [8.171, 4.209, 25.534], [8.918, 9.244, 19.66], [7.272, 3.453, 19.616], [6.901, 0.932, 21.051], [8.545, 1.703, 14.357], [9.544, 4.205, 24.059], [2.922, 4.207, 25.529], [0.487, 0.703, 25.578], [9.417, 2.157, 19.549], [2.885, 5.952, 23.571], [6.457, 6.465, 20.616], [8.135, 5.953, 23.573], [0.24, 4.279, 19.508], [8.144, 2.469, 23.573], [0.168, 9.453, 23.76], [0.994, 9.639, 19.831], [8.392, 0.385, 16.826], [1.635, 2.458, 25.151], [8.174, 7.706, 25.524], [9.046, 7.704, 21.88], [5.733, 7.713, 25.588], [9.165, 3.787, 14.83], [8.097, 9.701, 21.385], [1.571, 0.81, 21.678], [9.29, 5.829, 19.826], [4.298, 4.209, 24.058], [6.886, 2.461, 25.156], [5.414, 9.458, 23.767], [4.154, 0.54, 21.923], [9.432, 4.153, 21.844], [3.037, 1.053, 19.615], [4.126, 6.178, 19.887], [4.792, 2.572, 20.341], [3.6, 5.994, 16.617], [0.483, 7.706, 25.583], [5.506, 4.417, 20.348], [5.737, 0.709, 25.581], [9.549, 7.704, 24.056], [5.73, 4.209, 25.587], [7.812, 2.22, 18.144], [4.303, 0.711, 24.055], [2.922, 7.706, 25.526], [6.881, 5.958, 25.159], [5.419, 2.462, 23.766], [3.032, 2.321, 21.462], [5.411, 5.961, 23.772], [2.527, 9.602, 21.358], [2.892, 9.456, 23.57], [8.174, 5.797, 21.467], [1.033, 1.244, 19.527], [6.819, 4.192, 21.87], [1.634, 9.453, 25.151], [1.155, 3.022, 18.256], [8.144, 9.456, 23.571], [8.158, 2.524, 21.384], [0.48, 4.205, 25.585], [9.554, 0.705, 24.053], [6.884, 9.458, 25.153], [3.87, 4.347, 21.852], [0.726, 0.595, 17.566], [1.63, 5.953, 25.155], [4.129, 7.706, 21.924], [5.146, 0.568, 19.94], [0.074, 7.625, 20.202], [9.359, 4.387, 12.792], [10.232, 6.712, 16.544], [10.053, 7.249, 13.276], [5.673, 4.646, 15.407], [8.881, 7.83, 16.672], [10.436, 5.216, 17.427], [1.722, 2.065, 16.312], [5.219, 7.739, 19.866], [1.409, 5.768, 20.097], [6.983, 9.933, 14.521], [1.354, 3.112, 20.735], [5.714, 7.719, 18.29], [9.93, 9.51, 17.854], [5.453, 4.593, 18.214], [3.924, 9.633, 13.296], [6.227, 9.1, 20.638], [4.551, 1.763, 12.816], [3.945, 9.128, 19.761], [4.578, 4.63, 16.689], [8.165, 3.261, 16.547], [0.497, 7.644, 17.958], [9.247, 0.76, 21.95], [8.404, 0.134, 15.054], [3.594, 3.216, 16.587], [0.836, 7.222, 15.312], [0.377, 3.179, 15.206], [9.3, 5.797, 15.12]]}, "structure_after_r2SCAN": {"cell_angstrom": [10.5, 10.5, 31.0], "elements": "O Si O O Si O O O O O O O Si Si O O Si Si O O Si O O O O O O Si Si O Si Si O Si Si Si O Si O O O Si Si O O O O O Si Si O O Si Si O O O O O O Si O O O O Si O O O O Si O O O O Hf O O Hf O O O O O O O Hf O O O O O O Hf O O O O Hf O O O Hf Hf O O Hf Hf O O O O O O O O Hf O Hf O Hf Hf O Hf O Hf O Hf O Hf Hf O Hf O O Hf O Hf Hf O O Hf O Hf Yb O Tc Yb O O O Yb Tc O O O O Yb O O O O O Tc O O O Tc O O O O", "tags": "1110101000100111000001001001111110110001010111110001001000010100101100101222221122111122212121221122121111222111111212221222212121112121222112111111111111111111111111111111", "positions_angstrom": [[2.959, 5.181, 10.505], [2.306, 6.476, 11.167], [0.701, 0.65, 10.483], [10.174, 3.996, 5.412], [5.457, 2.251, 11.471], [6.128, 1.006, 5.889], [5.412, 1.269, 10.19], [4.032, 7.667, 8.513], [0.287, 7.834, 7.727], [8.171, 8.088, 8.077], [7.009, 9.695, 11.256], [9.475, 1.37, 5.803], [5.433, 10.312, 6.784], [3.545, 3.876, 9.756], [9.792, 8.89, 10.069], [9.207, 0.276, 12.014], [9.619, 8.668, 8.477], [2.504, 10.096, 7.045], [2.319, 4.42, 5.79], [2.261, 8.677, 6.243], [0.765, 8.012, 6.183], [6.987, 7.16, 10.157], [1.303, 0.606, 6.672], [10.314, 9.224, 5.572], [8.298, 7.659, 12.422], [5.412, 8.695, 6.466], [7.575, 3.194, 5.713], [10.577, 4.396, 11.581], [4.18, 8.498, 12.237], [4.923, 3.619, 10.679], [7.036, 8.069, 11.533], [7.78, 0.618, 11.333], [10.188, 4.264, 10.032], [4.936, 7.294, 7.209], [3.52, 0.791, 13.387], [1.648, 1.807, 11.128], [6.409, 2.52, 8.016], [6.594, 1.3, 9.077], [6.242, 6.45, 7.656], [2.6, 2.558, 10.019], [8.523, 5.543, 8.635], [10.405, 9.907, 11.218], [10.264, 0.127, 6.456], [8.018, 1.15, 9.791], [0.889, 3.048, 11.892], [3.132, 7.214, 12.353], [2.345, 0.968, 12.292], [5.64, 7.82, 12.337], [9.132, 2.937, 6.12], [0.816, 5.0, 6.044], [6.099, 10.469, 8.266], [1.974, 7.576, 10.032], [6.217, 2.586, 6.39], [9.75, 4.507, 8.509], [0.899, 5.871, 11.8], [9.269, 3.171, 7.724], [0.504, 5.069, 7.642], [4.152, 6.164, 6.332], [0.719, 6.55, 5.479], [3.955, 9.114, 10.743], [3.755, 4.588, 6.563], [10.242, 10.026, 14.614], [2.544, 9.824, 8.637], [3.454, 4.271, 8.126], [0.568, 8.928, 12.283], [7.463, 6.754, 8.649], [3.109, 1.218, 14.851], [7.011, 1.924, 11.998], [3.888, 0.28, 6.643], [4.923, 3.544, 6.064], [3.127, 8.582, 9.473], [9.679, 10.195, 7.919], [2.43, 8.39, 21.372], [3.756, 3.068, 23.177], [1.031, 3.06, 23.372], [5.161, 8.309, 23.667], [3.789, 1.311, 25.128], [9.04, 1.312, 25.128], [3.65, 6.788, 21.129], [6.805, 1.631, 17.924], [1.024, 6.556, 23.376], [9.034, 4.81, 25.143], [9.786, 9.867, 19.261], [7.989, 3.962, 19.248], [7.753, 1.437, 20.513], [9.014, 2.1, 14.112], [10.408, 4.807, 23.667], [3.785, 4.808, 25.138], [1.35, 1.305, 25.187], [10.201, 2.814, 19.292], [3.748, 6.554, 23.18], [7.247, 6.915, 20.185], [8.998, 6.554, 23.182], [0.995, 4.817, 19.286], [9.007, 3.07, 23.182], [1.031, 10.054, 23.368], [1.882, 10.178, 19.536], [9.012, 0.837, 16.592], [2.498, 3.059, 24.759], [9.037, 8.307, 25.132], [9.887, 8.307, 21.486], [6.596, 8.314, 25.197], [9.567, 4.166, 14.677], [8.992, 10.285, 21.003], [2.389, 1.374, 21.41], [10.108, 6.438, 19.49], [5.161, 4.811, 23.667], [7.749, 3.062, 24.764], [6.277, 10.059, 23.375], [4.995, 1.136, 21.552], [10.236, 4.741, 21.43], [3.759, 1.648, 19.317], [4.933, 6.865, 19.455], [5.545, 3.164, 19.989], [4.336, 6.754, 16.381], [1.346, 8.308, 25.192], [6.333, 4.988, 19.944], [6.6, 1.311, 25.19], [10.412, 8.305, 23.664], [6.594, 4.81, 25.196], [8.509, 2.599, 17.9], [5.166, 1.312, 23.663], [3.785, 8.307, 25.134], [7.744, 6.56, 24.767], [6.282, 3.063, 23.374], [3.814, 2.931, 21.11], [6.274, 6.562, 23.381], [3.344, 10.204, 21.034], [3.755, 10.058, 23.179], [8.972, 6.398, 21.095], [1.715, 1.792, 19.308], [7.643, 4.755, 21.485], [2.497, 10.055, 24.759], [1.969, 3.558, 18.078], [9.007, 10.058, 23.18], [8.938, 3.114, 21.02], [1.343, 4.806, 25.193], [10.418, 1.307, 23.662], [7.747, 10.059, 24.761], [4.719, 4.966, 21.455], [1.288, 1.221, 17.381], [2.493, 6.554, 24.763], [5.006, 8.28, 21.53], [5.843, 1.245, 19.557], [0.944, 8.198, 19.853], [9.457, 4.684, 12.702], [10.885, 7.116, 16.33], [10.133, 7.236, 13.11], [6.35, 5.438, 15.092], [9.526, 8.206, 16.515], [11.219, 5.632, 17.182], [2.298, 2.68, 16.1], [6.021, 8.368, 19.564], [2.23, 6.314, 19.797], [7.46, 10.31, 14.437], [2.111, 3.675, 20.515], [6.586, 8.403, 18.005], [10.688, 10.019, 17.387], [5.99, 5.048, 17.843], [3.998, 9.714, 13.287], [7.185, 9.421, 20.406], [4.618, 1.857, 12.77], [4.82, 9.772, 19.434], [5.192, 5.319, 16.302], [8.571, 3.667, 16.355], [1.251, 8.142, 17.605], [10.083, 1.368, 21.561], [8.902, 0.546, 14.828], [4.103, 4.022, 15.96], [1.331, 7.53, 14.974], [0.799, 3.594, 15.03], [9.752, 6.125, 15.034]]}, "run_times": ["melt and quench of 2 cells with the learned potential PET-MAD, 64 runs (172 atoms): 3,918 to 6,129 s each on 4 vCPUs (AMD EPYC).", "r²SCAN relaxation in VASP, 125 runs (172 atoms): 1,512 to 23,569 s each on 16 vCPUs (AMD EPYC, Intel Xeon).", "HSE06 single point in VASP, 4 runs (172 atoms): 1,584 to 2,868 s each on 16 vCPUs (AMD EPYC).", "r²SCAN relaxation in VASP, with no result as it passed its time limit, 2 runs: 24,004 s each on 16 vCPUs (AMD EPYC)."]}